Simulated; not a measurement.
{"formula": "Nd2Co(SO4)2(TeO3)2", "space_group": "P-1", "property": "phonon spectrum", "method": {"name": "harmonic phonons by finite displacements in r²SCAN+U", "program": "Our DFT code for the forces and phonopy 4.13 for the interpolation, with our own scripts for the force constants and sums", "known_error": "In our tests of r²SCAN on magnetic insulators, mostly with a U, the highest optical frequency at Γ, without any longitudinal shift, was typically 1% from the measured one and at worst 35% (17 crystals), and the entropy, which lacks the spins' part, up to 22% too low (4)."}, "notes": ["The force constants are from frozen waves at 8 distinct wavevectors, on a superlattice that is at least 10 Å across.", "The LO–TO splitting is from Born charges and ε∞ found by perturbation theory in our DFT code with PBEsol+U, on the crystal as relaxed in PBEsol+U, with a U of 3.32 eV on Co, so the longitudinal modes and the highest frequency are less sure than the rest.", "The optical frequencies at Γ are without the shift of the longitudinal modes.", "The sums over the modes are given whether or not the crystal survives to each temperature, and leave out anharmonicity, thermal expansion and the spins' part.", "The sums also lack the part of the 4f electrons that are held in the core.", "An instability between the calculated wavevectors could be missed, as could a weak one to a uniform strain.", "The Debye temperature is that of a Debye spectrum with the same mean frequency, and can lie far from the usual one, which rests on the sound waves.", "The dispersion's lines are in the reciprocal axes of the conventional cell, and run from Γ up to the wave that doubles the primitive cell. A point with * is interpolated, which is least sure for the lowest branches, and can make a real mode imaginary. At ζ = 0 the longitudinal modes have their shift for that direction.", "Wavevectors q are in the reciprocal axes of the conventional cell.", "Our tests of these vibrations against measurement had no crystal with a partly filled 4f shell in the core.", "The values leave out spin–orbit coupling.", "The remaining notes are on the crystal's structure and ground state.", "Nd is calculated as trivalent, with its 4f electrons held in the core, so their moment and levels are left out. Its PAW file is pslibrary's, regenerated with an added f projector that was set by agreement with VASP.", "VASP's runs for spin–orbit coupling didn't start from the ground state's filling of the orbitals, and with a U they may have ended in others.", "In our tests on oxides, the gap in r²SCAN with a U missed measured ones by 0.5 eV on average, and was about as often too wide as too narrow.", "The ground state's values with spin–orbit coupling are our DFT code's without it, plus the changes that VASP finds in r²SCAN+U, since our DFT code can't add it with our PAW files that hold 4f electrons in the core.", "r²SCAN+U can choose the wrong magnetic order, or give one to a crystal that really has none."], "caution": "The crystal's structure or ground state is in some doubt; see the notes after the results.", "values": {"has_imaginary_modes": false, "highest_frequency_cm-1": 1223, "optical_frequencies_at_gamma_cm-1": [53, 81, 81, 94, 98, 108, 121, 129, 131, 145, 146, 151, 158, 161, 167, 173, 181, 182, 189, 193, 203, 221, 224, 226, 242, 246, 261, 263, 283, 306, 364, 389, 401, 407, 424, 430, 452, 464, 478, 480, 587, 594, 597, 598, 632, 642, 653, 655, 690, 700, 759, 768, 981, 997, 1054, 1077, 1129, 1138, 1156, 1167], "highest_longitudinal_frequency_at_gamma_cm-1": 1222, "frequencies_at_zone_boundary_cm-1": {"q = (0, 1/2, 0)": [18, 41, 57, 65, 73, 86, 89, 98, 106, 117, 121, 135, 136, 148, 153, 158, 166, 166, 177, 182, 183, 190, 192, 207, 215, 217, 238, 246, 250, 259, 264, 312, 314, 359, 396, 400, 407, 426, 430, 454, 468, 478, 481, 592, 594, 598, 599, 642, 648, 653, 663, 698, 715, 756, 772, 992, 996, 1073, 1076, 1130, 1135, 1157, 1183], "q = (0, 1/2, 1/2)": [36, 44, 52, 78, 83, 85, 87, 107, 112, 114, 123, 128, 133, 142, 149, 159, 160, 171, 172, 183, 184, 193, 200, 215, 220, 230, 237, 237, 242, 259, 269, 291, 309, 365, 389, 399, 406, 423, 437, 448, 477, 478, 489, 586, 596, 599, 603, 634, 643, 657, 660, 692, 702, 768, 772, 981, 998, 1055, 1080, 1133, 1139, 1152, 1223], "q = (0, 0, 1/2)": [46, 48, 53, 65, 69, 83, 92, 100, 112, 117, 117, 128, 137, 143, 149, 152, 160, 173, 174, 183, 190, 191, 205, 208, 217, 218, 230, 249, 253, 260, 268, 303, 313, 358, 393, 402, 406, 427, 432, 463, 475, 476, 479, 591, 594, 595, 597, 644, 648, 655, 662, 696, 701, 762, 778, 992, 996, 1069, 1076, 1134, 1139, 1165, 1186], "q = (1/2, 1/2, 1/2)": [53, 64, 64, 72, 88, 94, 97, 104, 108, 115, 121, 130, 135, 138, 139, 162, 166, 173, 178, 180, 190, 193, 201, 212, 220, 226, 236, 250, 252, 252, 269, 276, 310, 371, 401, 403, 414, 426, 428, 443, 454, 480, 493, 592, 595, 596, 597, 647, 651, 656, 666, 683, 741, 757, 764, 980, 996, 1052, 1082, 1138, 1143, 1176, 1183], "q = (1/2, 0, 0)": [54, 60, 62, 71, 81, 95, 103, 104, 107, 118, 127, 130, 133, 133, 146, 158, 165, 170, 178, 186, 186, 195, 208, 216, 220, 222, 231, 242, 254, 262, 269, 273, 306, 371, 399, 401, 413, 427, 432, 441, 457, 479, 490, 594, 595, 595, 600, 653, 654, 655, 664, 683, 744, 756, 766, 980, 996, 1052, 1081, 1141, 1143, 1173, 1186], "q = (1/2, 1/2, 0)": [58, 65, 73, 74, 89, 91, 98, 100, 106, 115, 126, 131, 131, 135, 145, 155, 160, 171, 174, 183, 187, 201, 205, 212, 220, 225, 235, 253, 254, 258, 268, 269, 310, 381, 390, 402, 406, 427, 438, 448, 450, 482, 483, 589, 594, 595, 599, 645, 650, 655, 660, 706, 731, 758, 763, 984, 993, 1054, 1073, 1137, 1152, 1175, 1179], "q = (1/2, 0, 1/2)": [62, 65, 68, 76, 84, 88, 90, 100, 105, 113, 120, 124, 132, 141, 148, 165, 168, 174, 177, 179, 187, 198, 202, 217, 222, 225, 231, 252, 255, 257, 266, 268, 309, 386, 391, 404, 407, 421, 434, 440, 456, 479, 493, 591, 594, 598, 598, 647, 651, 653, 658, 710, 731, 756, 765, 984, 994, 1054, 1075, 1141, 1144, 1168, 1195]}, "dispersion_cm-1": {"(ζ, 0, 0)": {"ζ = 0": [0, 0, 0, 53, 81, 82, 94, 98, 108, 121, 129, 131, 145, 146, 153, 159, 161, 173, 177, 181, 182, 189, 198, 206, 221, 226, 226, 242, 261, 261, 278, 295, 306, 364, 389, 407, 411, 428, 430, 452, 473, 478, 486, 590, 594, 597, 598, 637, 642, 655, 657, 700, 734, 759, 768, 981, 997, 1054, 1077, 1138, 1156, 1166, 1175], "ζ = 1/4*": [31, 38, 61, 78, 79, 88, 89, 100, 114, 116, 127, 129, 133, 143, 145, 157, 169, 170, 175, 184, 186, 190, 202, 205, 218, 225, 233, 253, 258, 261, 266, 285, 308, 369, 394, 400, 412, 427, 431, 450, 462, 479, 489, 592, 594, 595, 600, 641, 653, 656, 657, 692, 740, 756, 768, 981, 996, 1052, 1080, 1140, 1150, 1167, 1181], "ζ = 1/2": [54, 60, 62, 71, 81, 95, 103, 104, 107, 118, 127, 130, 133, 133, 146, 158, 165, 170, 178, 186, 186, 195, 208, 216, 220, 222, 231, 242, 254, 262, 269, 273, 306, 371, 399, 401, 413, 427, 432, 441, 457, 479, 490, 594, 595, 595, 600, 653, 654, 655, 664, 683, 744, 756, 766, 980, 996, 1052, 1081, 1141, 1143, 1173, 1186]}, "(0, ζ, 0)": {"ζ = 0": [0, 0, 0, 53, 81, 81, 94, 99, 108, 123, 131, 135, 145, 146, 151, 159, 161, 167, 173, 182, 182, 189, 194, 204, 221, 226, 233, 243, 251, 261, 264, 306, 322, 364, 397, 401, 407, 424, 430, 452, 464, 478, 480, 587, 594, 598, 602, 642, 648, 655, 660, 700, 718, 759, 768, 991, 997, 1069, 1077, 1130, 1138, 1156, 1182], "ζ = 1/4*": [15, 27, 47, 57, 71, 83, 87, 104, 110, 117, 124, 133, 143, 150, 151, 159, 164, 167, 174, 182, 183, 189, 194, 204, 218, 225, 231, 245, 250, 260, 265, 307, 319, 361, 398, 399, 407, 425, 431, 453, 466, 477, 481, 589, 594, 597, 601, 642, 648, 653, 662, 699, 716, 757, 771, 991, 997, 1071, 1077, 1130, 1136, 1156, 1183], "ζ = 1/2": [18, 41, 57, 65, 73, 86, 89, 98, 106, 117, 121, 135, 136, 148, 153, 158, 166, 166, 177, 182, 183, 190, 192, 207, 215, 217, 238, 246, 250, 259, 264, 312, 314, 359, 396, 400, 407, 426, 430, 454, 468, 478, 481, 592, 594, 598, 599, 642, 648, 653, 663, 698, 715, 756, 772, 992, 996, 1073, 1076, 1130, 1135, 1157, 1183]}, "(0, 0, ζ)": {"ζ = 0": [0, 0, 0, 53, 81, 81, 94, 100, 108, 121, 130, 131, 145, 146, 151, 160, 161, 169, 173, 182, 184, 189, 199, 217, 221, 225, 226, 243, 250, 261, 265, 306, 307, 364, 395, 401, 407, 424, 430, 452, 478, 479, 484, 587, 594, 597, 598, 642, 649, 655, 657, 699, 700, 768, 774, 989, 997, 1067, 1077, 1135, 1138, 1156, 1189], "ζ = 1/4*": [28, 30, 44, 54, 81, 84, 85, 106, 112, 115, 120, 130, 141, 147, 150, 156, 162, 165, 176, 184, 186, 190, 206, 211, 216, 220, 230, 248, 250, 261, 267, 303, 311, 361, 395, 400, 407, 425, 431, 456, 477, 479, 481, 589, 594, 596, 598, 643, 649, 654, 660, 697, 701, 765, 776, 991, 997, 1068, 1076, 1134, 1138, 1160, 1188], "ζ = 1/2": [46, 48, 53, 65, 69, 83, 92, 100, 112, 117, 117, 128, 137, 143, 149, 152, 160, 173, 174, 183, 190, 191, 205, 208, 217, 218, 230, 249, 253, 260, 268, 303, 313, 358, 393, 402, 406, 427, 432, 463, 475, 476, 479, 591, 594, 595, 597, 644, 648, 655, 662, 696, 701, 762, 778, 992, 996, 1069, 1076, 1134, 1139, 1165, 1186]}}, "density_of_states": {"bin_width_cm-1": 100, "percent_of_modes": [11, 24, 15, 5, 12, 6, 8, 5, 0, 3, 3, 6, 0]}, "mean_frequency_cm-1": 419, "mean_frequency_by_element_cm-1": {"Nd": 138, "Co": 213, "Te": 184, "S": 683, "O": 470}, "debye_temperature_of_the_mean_frequency_K": 805, "widest_gap_cm-1": 201, "branch_groups": [{"branches": 33, "range_cm-1": [0, 323], "kinetic_energy_percent": {"O": 52, "Nd": 18, "Te": 16}}, {"branches": 4, "range_cm-1": [358, 414], "kinetic_energy_percent": {"O": 91}}, {"branches": 6, "range_cm-1": [421, 500], "kinetic_energy_percent": {"O": 95}}, {"branches": 4, "range_cm-1": [586, 604], "kinetic_energy_percent": {"O": 77, "S": 22}}, {"branches": 6, "range_cm-1": [632, 747], "kinetic_energy_percent": {"O": 86}}, {"branches": 2, "range_cm-1": [754, 779], "kinetic_energy_percent": {"O": 93}}, {"branches": 2, "range_cm-1": [980, 998], "kinetic_energy_percent": {"O": 91}}, {"branches": 2, "range_cm-1": [1052, 1089], "kinetic_energy_percent": {"O": 66, "S": 34}}, {"branches": 4, "range_cm-1": [1129, 1223], "kinetic_energy_percent": {"O": 56, "S": 44}}], "zero_point_energy_meV_per_atom": 78.0, "vibrational_free_energy_meV_per_atom": {"50 K": 78, "100 K": 76, "200 K": 65, "298 K": 47, "600 K": -42, "1000 K": -212}, "vibrational_entropy_J_per_K_mol_atoms": {"50 K": 2.0, "100 K": 6.3, "200 K": 14.3, "298 K": 20.7, "600 K": 34.8, "1000 K": 46.6}, "isochoric_heat_capacity_J_per_K_mol_atoms": {"50 K": 3.9, "100 K": 8.7, "200 K": 14.4, "298 K": 17.7, "600 K": 22.2, "1000 K": 23.8}, "isochoric_specific_heat_at_298_K_J_per_g_K": 0.418, "mean_on_site_force_constant_N_per_m": {"Nd": 208, "Co": 187, "Te": 489, "S": 1226, "O": 297}, "rms_displacement_along_one_axis_at_298_K_Å": {"Nd": 0.088, "Co": 0.09, "Te": 0.092, "S": 0.094, "O": 0.121}, "rms_displacement_along_one_axis_at_0_K_Å": {"Nd": 0.034, "Co": 0.042, "Te": 0.036, "S": 0.043, "O": 0.063}, "rms_displacement_by_axis_at_298_K_Å": {"Nd": {"a": 0.09, "b": 0.087, "c": 0.087}, "Co": {"a": 0.084, "b": 0.098, "c": 0.086}, "Te": {"a": 0.083, "b": 0.096, "c": 0.089}, "S": {"a": 0.102, "b": 0.09, "c": 0.087}, "O": {"a": 0.126, "b": 0.123, "c": 0.115}}}, "structure": {"cell": {"a": 5.381, "b": 7.978, "c": 8.253, "alpha": 64.88, "beta": 72.52, "gamma": 86.88}, "sites": [["Nd", "2i", 0.092, 0.2499, 0.518], ["Co", "1a", 0, 0, 0], ["Te", "2i", 0.4777, 0.7347, 0.1542], ["S", "2i", 0.2162, 0.7519, 0.7537], ["O", "2i", 0.0662, 0.5959, 0.7656], ["O", "2i", 0.1183, 0.7806, 0.9257], ["O", "2i", 0.179, 0.919, 0.5883], ["O", "2i", 0.2519, 0.9241, 0.1616], ["O", "2i", 0.2554, 0.5694, 0.3897], ["O", "2i", 0.2824, 0.1891, 0.7606], ["O", "2i", 0.4958, 0.7206, 0.7201]], "relaxed_in": "r²SCAN+U (U = 2.3 eV on Co)", "starting_structure": "a calculated one from the Materials Project"}, "ground_state": {"method": "r²SCAN+U", "program": "our DFT code", "energy_above_hull_meV_per_atom": 0, "magnetic_order_without_4f_moments": "ferromagnetic", "kind_of_order_is_decided_in_this_method": false}, "notes_on_the_results": {"notes": ["The zone's boundary is listed only where a wave doubles the cell. The softest mode there has 33% of its kinetic energy on Nd, 32% on O, 20% on Te and 10% on S, and moves the atoms mostly along a. O moves furthest.", "The forces are those of its calculated ferromagnetic order at 0 K.", "The remaining notes are on the crystal's structure and ground state.", "The magnetic order is undecided, since the lowest states are too close to rank with confidence.", "The gap depends on the order: in r²SCAN+U and on the same k-points, another state, with opposed spins and no net moment, has a gap that is 0.10 eV wider."]}, "run_times": {"this_property": ["Our DFT code, r²SCAN+U single point, 308 runs (spin-polarised): from 17 s (21 atoms, 64 k-points) to 2.1 min (42 atoms, 32 k-points) on 16 vCPUs, summing to 6.4 h.", "Our DFT code, PBEsol+U single point, 4 runs (21 atoms, spin-polarised): from 18 s (24 k-points, light settings) to 4.4 min (36 k-points) on 4 vCPUs (AMD EPYC), summing to 5.9 min.", "Our DFT code, PBEsol+U single point (21 atoms, 160 k-points, spin-polarised): 91 s on 16 vCPUs (AMD EPYC).", "Our DFT code, PBEsol+U search for the lowest filling of the orbitals, 2 runs (21 atoms, 12 k-points, spin-polarised, light settings): 21 s to 2.5 min each on 4 vCPUs (AMD EPYC).", "Our DFT code, PBEsol+U relaxation (21 atoms, 36 k-points, spin-polarised, 20 steps): 4.5 min on 16 vCPUs (AMD EPYC).", "Our DFT code, PBEsol+U single point with band energies, 3 runs (21 atoms, 160 k-points, spin-polarised): from 50 s (bands at 15 k-points) to 69 s (bands at 151 k-points) on 16 vCPUs (AMD EPYC), summing to 3.0 min.", "Our DFT code, PBEsol+U DFPT permittivity and Born charges with their ground state (21 atoms, 45 k-points, spin-polarised): 3.4 min on 16 vCPUs (AMD EPYC).", "phonopy, phonon spectrum and thermal properties from given force constants (21 atoms): 27 s on 4 vCPUs (Intel Xeon).", "phonopy, phonon density of states from given force constants (21 atoms): 10 s on 4 vCPUs (Intel Xeon).", "phonopy, phonon dispersion from given force constants (21 atoms): 1 s on 4 vCPUs (Intel Xeon).", "Together these used 106 vCPU-hours."]}}